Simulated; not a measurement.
{"formula": "C2H6KN4O4P", "space_group": "Fdd2", "property": "Pockels effect", "method": {"name": "r²SCAN perturbation theory for χ⁽²⁾, the Raman tensors and the Born charges, and r²SCAN+rVV10 finite displacements for the vibrations at Γ, in a clamped cell at 0 K and at low optical frequency", "program": "The DFT code, with our own scripts for combining those by Veithen, Gonze and Ghosez's formula", "known_error": "In our tests on ten bulk crystals with gaps over 1.5 eV in r²SCAN, a main entry was typically 16% from the measured one and 0.6 to 1.3 times it, but three or four times off against films of AlN and GaN, and other entries were rougher."}, "notes": ["r is in Voigt's notation, with x, y and z along a, b and c. Symmetry gives the entries that aren't listed, and all change sign in the inverted crystal.", "Each largest value is over all polarisations of the light and directions of the field. The field's sense, which isn't given, is the one that makes r positive, and its parts' signs follow that.", "A field E changes the refractive index n by −n³rE/2.", "The groups that contain hydrogen are held in one orientation here. In a real crystal such groups often turn or are disordered, which can average their share of the effect away.", "A direction in square brackets is a lattice vector's.", "The remaining notes are on the crystal's structure and ground state.", "The gap in r²SCAN+rVV10 is typically 20 to 30% too narrow, by our tests."], "structure": {"cell": {"a": 10.336, "b": 12.542, "c": 10.842}, "sites": [["K", "8a", 0, 0, -0.0043], ["C", "16b", 0.0821, 0.1377, 0.7138], ["P", "8a", 0, 0, 0.3133], ["O", "16b", 0.0178, 0.3607, 0.28], ["O", "16b", 0.032, 0.1003, 0.245], ["N", "16b", 0.0981, 0.2987, 0.9497], ["N", "16b", 0.1219, 0.2288, 0.6562], ["H", "16b", 0.0281, 0.2941, 0.8848], ["H", "16b", 0.0669, 0.2939, 0.679], ["H", "16b", 0.1132, 0.4796, 0.2327]], "relaxed_in": "r²SCAN+rVV10", "starting_structure": "a calculated one from the Materials Project"}, "values": {"largest_r_pm_per_V": 1.55, "largest_n3r_pm_per_V": 6.38, "largest_n3r_over_the_permittivity_along_the_field_pm_per_V": 1.25, "of_the_largest_r": {"light_polarised": "at θ = 58° from z and φ = 0° from x", "field": "at θ = 47° from z and φ = 0° from x", "electrons_part_pm_per_V": 0.67, "ions_part_pm_per_V": 0.88, "clamped_permittivity_along_the_field": 4.92, "vibrations_that_give_most": [{"frequency_cm-1": 164, "part_pm_per_V": 0.4, "kinetic_energy": "46% on N and 42% on O"}, {"frequency_cm-1": 174, "part_pm_per_V": 0.28, "kinetic_energy": "68% on N and 19% on O"}]}, "of_the_largest_n3r": {"light_polarised": "along [011]", "field": "at θ = 77° from z and φ = 90° from x", "refractive_index": 1.606, "r_pm_per_V": 1.54, "electrons_part_pm_per_V": 0.7, "ions_part_pm_per_V": 0.84, "vibrations_that_give_most": [{"frequency_cm-1": 125, "part_pm_per_V": 0.44, "kinetic_energy": "34% on N, 28% on K and 27% on O"}, {"frequency_cm-1": 237, "part_pm_per_V": 0.4, "kinetic_energy": "61% on O and 23% on N"}]}, "of_the_largest_n3r_over_the_permittivity": {"light_polarised": "at θ = 67° from z and φ = 0° from x", "field": "at θ = 33° from z and φ = 0° from x", "refractive_index": 1.582, "r_pm_per_V": 1.52, "electrons_part_pm_per_V": 0.63, "ions_part_pm_per_V": 0.89, "clamped_permittivity_along_the_field": 4.84, "vibrations_that_give_most": [{"frequency_cm-1": 174, "part_pm_per_V": 0.41, "kinetic_energy": "68% on N and 19% on O"}, {"frequency_cm-1": 116, "part_pm_per_V": -0.34, "kinetic_energy": "77% on K and 13% on N"}]}, "r_pm_per_V": {"r42": 1.51, "r13": -1.43, "r51": -1.26, "r23": 0.68, "r33": -0.07}, "electrons_parts_pm_per_V": {"r42": 0.65, "r13": -0.55, "r51": -0.59, "r23": 0.55, "r33": -0.04}, "ions_parts_pm_per_V": {"r42": 0.86, "r13": -0.88, "r51": -0.67, "r23": 0.13, "r33": -0.03}, "refractive_indices_for_light_polarised": {"along a": 1.591, "along b": 1.665, "along c": 1.536}}, "ground_state": {"method": "r²SCAN+rVV10", "program": "dft", "energy_above_hull_meV_per_atom": 30, "magnetic_order": "none"}, "notes_on_the_results": {"notes": ["The electrons' response keeps r²SCAN's own gap, which is about 5.9 eV on its k-mesh, though a mesh can miss the band edges. The cell is clamped, as above its acoustic resonances, so the part that a piezoelectric strain adds is left out.", "An assumed error of 0.06 eV/Å² in the force constants could change the r in the largest n³r by about 0.17 pm/V."]}, "run_times": {"this_property": ["r²SCAN DFPT Raman tensors and χ⁽²⁾ with their ground state (36 atoms, 3×3×3 k-mesh, further k-points of its own for the field's response): 30 s on 16 vCPUs (AMD EPYC).", "r²SCAN+rVV10 finite-difference Γ-point phonons with their ground state (36 atoms, 3×3×3 k-mesh): 3.5 min on 16 vCPUs (AMD EPYC).", "r²SCAN DFPT permittivity and Born charges with their ground state (36 atoms, 3×3×3 k-mesh, further k-points of its own for the field's response): 13 s on 16 vCPUs (AMD EPYC).", "Together these used 68 vCPU-minutes."]}}